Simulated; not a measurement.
{"property": "hyperfine couplings of a paramagnetic defect, as ESR and ENDOR would see them", "host": "α-quartz SiO₂", "formula": "SiO2", "defect": "C on a site of Si next to an interstitial Li", "symbol": "C_Si–Li_i", "charge": 0, "spin_S": "1/2", "method": "Every coupling is calculated by DFT, and not measured, in the plane-wave PAW program VASP 6.6.1 (a patched build), with the tensors as in Szász, Hornos, Marsman and Gali (Phys. Rev. B 88, 075202). Each is under its method's name: the screened hybrid HSE06; DD-PBE0, an unscreened hybrid with a share of 1/ε∞ = 0.417 of exact exchange (with ε∞ from r²SCAN in our DFT code); the meta-GGA r²SCAN; or the GGA PBEsol. With less exact exchange a trapped carrier tends to spread further. The cell has 144 sites, on r²SCAN's lattice from our DFT code, with the Γ point alone, a cutoff of 435 eV and the PAW files C, Li_sv_GW, O and Si_GW. The starting structure and the spin came from an earlier search over sites, shapes and spins, in r²SCAN and HSE06 in our DFT code. HSE06 relaxed it at that spin, aiming at forces under 0.05 eV/Å. Each method was then made self-consistent at that one structure and spin, from HSE06's orbitals. The contact term includes VASP's perturbative term for the core's polarisation at C and O, which VASP finds with a GGA's potential in every method. It leaves out the frozen core's polarisation at Si. The calculation is scalar-relativistic, with no spin–orbit coupling, and so has no g shift and no orbital term. It has no vibrations either. Nuclear spins, moments and abundances are from EasySpin's table, after Stone (IAEA INDC(NDS)-0658 and 0650).", "lab_check": "For nuclei other than transition-metal guests' own, the method passed its check against 73 measured couplings of 45 centres: HSE06's median error in a coupling's size was 7%, with 65 within 30%. DD-PBE0's was 7%, r²SCAN's 10% and PBEsol's 19%. HSE06's median error in 16 measured quadrupole couplings' sizes was 8%, and 58 of 71 centres had the point group of their source's model. Signs weren't checked, and many of the measured values were read from abstracts or from others' tables. Another 8 measured centres have no finished calculation.", "known_error": "In tests in HSE06 on a few centres, the largest coupling of the atom with the most spin changed by up to 7% in a cell twice as large (5 centres, in SiC, AlN, Si₃N₄ and HfO₂), by up to 3% with a higher cutoff and finer grids (9 centres), and by under 1% when relaxed further (10). In the first two of those tests, weaker couplings changed by up to 11% and 6%. All of those were at the Γ point. For five more centres in smaller cells of InGaZnO₄, In₂O₃ and ZnO, three of them at a mean-value point, the higher cutoff and finer grids changed none by over 4%. In narrower gaps the spin reaches further, and the errors are larger: for Se⁺ in Si, in PBEsol, 512 sites on a mesh changed the nearest Si's coupling by about 20%, and a weaker one by over a factor of two. Each PAW file was tested on a few small radicals or free ions, against all-electron X2C in PySCF in the same functional, with the coupling's operator by our own code. Each isotope below has VASP's error in a for the worst test with s-like spin, and for the worst with pure p or d spin, whose a comes from polarisation alone, where there was such a test. Those errors are percentages of the all-electron HSE06 value, and a positive one lies on the side away from zero. With p or d spin, much of r²SCAN's and PBEsol's difference from HSE06 in a is this error in the core's treatment, so b and the atoms' spins compare the functionals more fairly. The field gradients weren't tested in that way. Quadrupole couplings of B, Zn, Ga, Ge and In may be somewhat off. Searching 61 defects again, with three times the random moves, found a lower state at 7 of their 183 stable charges (4%).", "definitions": "Couplings are for H = S·A·I, with the state's whole spin S, and include the sign of the isotope's magnetic moment. The isotropic part a is the contact term. The axial part b is half of the dipolar principal value of largest size, so an axial tensor has a + 2b along its axis and a − b across it. At g = 2, 28.0 MHz splits a line by 1 mT. Vzz is the electric field gradient's principal value of largest size, and η is |Vxx − Vyy|/|Vzz|. In the methods other than HSE06, b and Vzz are from the principal values whose axes lie nearest to HSE06's. An atom's spin is the net spin, in electrons, of all the space that is nearer to it than to any other atom, so a vacancy's is shared among its neighbours. The parts by angular momentum are those within its PAW sphere, which misses much of a diffuse orbital and can take in some of a neighbour's. Places are in Å from the defect's middle. They and the axes are in the Cartesian frame of the primitive cell below. A small v is a vacancy.", "notes": ["The quadrupole coupling of Li may be somewhat too large. "], "structure_in_HSE06": {"in_words": "One Li lies between the sites, with 4 O at 1.70 to 2.26 Å. One C lies between the sites, with 3 O at 1.32 to 1.40 Å. A 4-fold site of Si is empty, 2.06 Å from the Li and 1.04 Å from the C. Those two atoms are 2.87 Å apart.", "atoms_as_element_x_y_z_spin": ["Li 1.00 -1.28 -0.13 0.01", "C -0.94 0.79 0.29 0.67", "O -0.12 1.59 0.95 0.09", "O -1.11 1.06 -1.02 0.09", "O -0.71 -0.57 0.55 0.07", "O 1.73 0.13 -0.73 0.00", "O 1.30 -3.17 -1.18 0.00", "O 2.50 -2.57 0.95 0.00"]}, "spin_on_all_atoms_by_element": {"HSE06": {"C": 0.67, "Li": 0.01, "O": 0.29, "Si": 0.02}, "DD-PBE0": {"C": 0.69, "Li": 0.01, "O": 0.28, "Si": 0.02}, "r²SCAN": {"C": 0.68, "Li": 0.01, "O": 0.29, "Si": 0.02}, "PBEsol": {"C": 0.63, "Li": 0.01, "O": 0.33, "Si": 0.03}}, "isotopes": {"¹³C": {"I": "1/2", "γ/2π_MHz/T": 10.708, "natural_abundance_percent": 1.07, "tests_on_radicals": {"with s-like spin": {"all_electron_a_in_HSE06_MHz": 288, "VASP's_error_percent": {"HSE06": 1, "r²SCAN": 9, "PBEsol": 5}}, "with pure p spin": {"all_electron_a_in_HSE06_MHz": 83.2, "VASP's_error_percent": {"HSE06": 5, "r²SCAN": 40, "PBEsol": 19}}, "VASP's_error_in_b_in_HSE06_percent": 3}}, "⁷Li": {"I": "3/2", "γ/2π_MHz/T": 16.548, "Q_barn": -0.04, "natural_abundance_percent": 92.41, "tests_on_radicals": {"with s-like spin": {"all_electron_a_in_HSE06_MHz": 385, "VASP's_error_percent": {"HSE06": -5, "r²SCAN": -7, "PBEsol": -4}}}}, "¹⁷O": {"I": "5/2", "γ/2π_MHz/T": -5.774, "Q_barn": -0.0256, "natural_abundance_percent": 0.038, "tests_on_radicals": {"with s-like spin": {"all_electron_a_in_HSE06_MHz": -275, "VASP's_error_percent": {"HSE06": 3, "r²SCAN": 15, "PBEsol": 6}}, "with pure p spin": {"all_electron_a_in_HSE06_MHz": -58.8, "VASP's_error_percent": {"HSE06": 5, "r²SCAN": 69, "PBEsol": 19}}, "VASP's_error_in_b_in_HSE06_percent": 2}}, "²⁹Si": {"I": "1/2", "γ/2π_MHz/T": -8.465, "natural_abundance_percent": 4.6832, "tests_on_radicals": {"with s-like spin": {"all_electron_a_in_HSE06_MHz": -416, "VASP's_error_percent": {"HSE06": 1, "r²SCAN": -5, "PBEsol": 2}}, "with pure p spin": {"all_electron_a_in_HSE06_MHz": -145, "VASP's_error_percent": {"HSE06": 3, "r²SCAN": -15, "PBEsol": 8}}, "VASP's_error_in_b_in_HSE06_percent": -1}}}, "about_the_shells": "No symmetry was imposed on the runs. The approximate point group has those of the crystal's operations that keep the nearby atoms within 0.07 Å (0.2 Å in a flexible network, if its bonds match), and the main spins and their couplings within 15%, in HSE06 or on a mesh if one was run. Spins and tensors are averaged over it, since the supercell and its k-point often have less symmetry than the defect. Where they split like nuclei by more than that, the group found is too low. A shell is the nuclei of one element that lie about as far from the defect's middle and whose principal values match within about 5% of the largest, by symmetry or by chance. Its values are their mean, and its place, neighbours and axis are those of one of them. Only the defect's own atoms, those with the most spin and the most strongly coupled are given, and none that lies nearly as close to the defect's image in the next cell. The values are for one frozen structure, whose spin can be gathered on fewer atoms than ESR finds. A real centre that hops or tunnels between like distortions shows their average, and one on another of the host's sites may differ.", "approximate_point_group": "C1", "shells": [{"nucleus": "¹³C", "count": 1, "role": "the defect's own and the one with the most spin in HSE06", "place_Å": "-0.94 0.79 0.29", "neighbours": "3 O at 1.32 to 1.40 Å", "spin_on_each_atom": {"HSE06": 0.673, "DD-PBE0": 0.692, "r²SCAN": 0.677, "PBEsol": 0.63}, "spin_in_its_sphere_in_HSE06": {"s": 0.073, "p": 0.35}, "isotropic_a_MHz": {"HSE06": 471, "DD-PBE0": 493, "r²SCAN": 522, "PBEsol": 421}, "core's_part_of_a_in_HSE06_MHz": -73.8, "axial_b_MHz": {"HSE06": 72.3, "DD-PBE0": 74.5, "r²SCAN": 74.7, "PBEsol": 65.9}, "principal_values_in_HSE06_MHz": [615, 399, 399], "axis_of_b_in_HSE06": "0.89 -0.15 -0.44"}, {"nucleus": "⁷Li", "count": 1, "role": "the defect's own", "place_Å": "1.00 -1.28 -0.13", "from_the_nearest_atom_with_the_most_spin_Å": 2.87, "neighbours": "4 O at 1.70 to 2.26 Å", "spin_on_each_atom": {"HSE06": 0.009, "DD-PBE0": 0.009, "r²SCAN": 0.01, "PBEsol": 0.012}, "spin_in_its_sphere_in_HSE06": {"s": 0.001, "p": 0.001}, "isotropic_a_MHz": {"HSE06": 7.17, "DD-PBE0": 6.56, "PBEsol": 8.71}, "axial_b_MHz": {"HSE06": 1.08, "DD-PBE0": 1.08, "r²SCAN": 1.12, "PBEsol": 1.06}, "principal_values_in_HSE06_MHz": [9.32, 6.27, 5.91], "axis_of_b_in_HSE06": "0.81 -0.53 -0.27", "quadrupole_coupling_eQVzz/h_MHz": {"HSE06": 0.27, "DD-PBE0": 0.28, "r²SCAN": 0.27, "PBEsol": 0.28}, "η_in_HSE06": 0.66}, {"nucleus": "¹⁷O", "count": 1, "place_Å": "-0.12 1.59 0.95", "from_the_nearest_atom_with_the_most_spin_Å": 1.32, "neighbours": "1 C at 1.32 Å and 1 Si at 1.61 Å", "spin_on_each_atom": {"HSE06": 0.095, "DD-PBE0": 0.09, "r²SCAN": 0.091, "PBEsol": 0.103}, "spin_in_its_sphere_in_HSE06": {"s": 0.006, "p": 0.062}, "isotropic_a_MHz": {"HSE06": -53.0, "DD-PBE0": -53.9, "r²SCAN": -61.9, "PBEsol": -50.5}, "core's_part_of_a_in_HSE06_MHz": 11.2, "axial_b_MHz": {"HSE06": -16.5, "DD-PBE0": -16.3, "r²SCAN": -16.3, "PBEsol": -16.6}, "principal_values_in_HSE06_MHz": [-85.9, -36.9, -36.0], "axis_of_b_in_HSE06": "0.93 -0.10 -0.36", "quadrupole_coupling_eQVzz/h_MHz": {"HSE06": -10.4, "DD-PBE0": -10.6, "r²SCAN": -10.3, "PBEsol": -9.92}, "η_in_HSE06": 0.13}, {"nucleus": "¹⁷O", "count": 1, "place_Å": "-0.71 -0.57 0.55", "from_the_nearest_atom_with_the_most_spin_Å": 1.4, "neighbours": "1 C at 1.40 Å, 1 Si at 1.66 Å and 1 Li at 1.98 Å", "spin_on_each_atom": {"HSE06": 0.069, "DD-PBE0": 0.067, "r²SCAN": 0.068, "PBEsol": 0.072}, "spin_in_its_sphere_in_HSE06": {"s": 0.002, "p": 0.048}, "isotropic_a_MHz": {"HSE06": -20.4, "DD-PBE0": -20.6, "r²SCAN": -28.9, "PBEsol": -19.7}, "core's_part_of_a_in_HSE06_MHz": 9.27, "axial_b_MHz": {"HSE06": -13.6, "DD-PBE0": -13.7, "r²SCAN": -13.9, "PBEsol": -13.2}, "principal_values_in_HSE06_MHz": [-47.6, -7.03, -6.5], "axis_of_b_in_HSE06": "0.80 -0.56 -0.19", "quadrupole_coupling_eQVzz/h_MHz": {"HSE06": -9.06, "DD-PBE0": -9.2, "r²SCAN": -8.95, "PBEsol": -8.65}, "η_in_HSE06": 0.59}, {"nucleus": "¹⁷O", "count": 1, "place_Å": "-1.11 1.06 -1.02", "from_the_nearest_atom_with_the_most_spin_Å": 1.35, "neighbours": "1 C at 1.35 Å and 1 Si at 1.64 Å", "spin_on_each_atom": {"HSE06": 0.093, "DD-PBE0": 0.089, "r²SCAN": 0.09, "PBEsol": 0.1}, "spin_in_its_sphere_in_HSE06": {"s": 0.001, "p": 0.067}, "isotropic_a_MHz": {"HSE06": -7.87, "DD-PBE0": -9.42, "r²SCAN": -15.1, "PBEsol": -4.82}, "core's_part_of_a_in_HSE06_MHz": 13.3, "axial_b_MHz": {"HSE06": -18.3, "DD-PBE0": -18.3, "r²SCAN": -18.5, "PBEsol": -18.1}, "principal_values_in_HSE06_MHz": [-44.5, 11.0, 9.92], "axis_of_b_in_HSE06": "0.72 -0.15 -0.68", "quadrupole_coupling_eQVzz/h_MHz": {"HSE06": -9.44, "DD-PBE0": -9.64, "r²SCAN": -9.35, "PBEsol": -8.94}, "η_in_HSE06": 0.39}, {"nucleus": "²⁹Si", "count": 1, "place_Å": "-1.57 -1.43 1.67", "from_the_nearest_atom_with_the_most_spin_Å": 2.69, "neighbours": "4 O at 1.60 to 1.66 Å", "spin_on_each_atom": {"HSE06": 0.003, "DD-PBE0": 0.003, "r²SCAN": 0.003, "PBEsol": 0.004}, "spin_in_its_sphere_in_HSE06": {"s": 0.001, "p": 0.002, "d": 0.001}, "isotropic_a_MHz": {"HSE06": -13.5, "DD-PBE0": -12.6, "r²SCAN": -13.5, "PBEsol": -15.0}, "axial_b_MHz": {"HSE06": -1.69, "DD-PBE0": -1.64, "r²SCAN": -1.71, "PBEsol": -1.82}, "principal_values_in_HSE06_MHz": [-16.9, -11.9, -11.8], "axis_of_b_in_HSE06": "0.10 0.85 -0.52"}, {"nucleus": "²⁹Si", "count": 1, "place_Å": "0.87 2.70 1.56", "from_the_nearest_atom_with_the_most_spin_Å": 2.92, "neighbours": "4 O at 1.61 to 1.62 Å", "spin_on_each_atom": {"HSE06": 0.014, "DD-PBE0": 0.012, "r²SCAN": 0.014, "PBEsol": 0.017}, "spin_in_its_sphere_in_HSE06": {"s": 0.001, "p": 0.004, "d": 0.005}, "isotropic_a_MHz": {"HSE06": -12.3, "DD-PBE0": -10.1, "r²SCAN": -14.3, "PBEsol": -16.5}, "axial_b_MHz": {"HSE06": -2.21, "DD-PBE0": -2.06, "r²SCAN": -2.33, "PBEsol": -2.49}, "principal_values_in_HSE06_MHz": [-16.8, -10.3, -9.95], "axis_of_b_in_HSE06": "-0.11 0.74 0.66"}, {"nucleus": "²⁹Si", "count": 1, "place_Å": "-2.50 0.79 -1.87", "from_the_nearest_atom_with_the_most_spin_Å": 2.66, "neighbours": "4 O at 1.61 to 1.64 Å", "spin_on_each_atom": {"HSE06": 0.005, "DD-PBE0": 0.004, "r²SCAN": 0.005, "PBEsol": 0.007}, "spin_in_its_sphere_in_HSE06": {"s": 0.001, "p": 0.002, "d": 0.002}, "isotropic_a_MHz": {"HSE06": -12.0, "DD-PBE0": -10.6, "r²SCAN": -11.4, "PBEsol": -14.1}, "axial_b_MHz": {"HSE06": -1.88, "DD-PBE0": -1.8, "r²SCAN": -1.88, "PBEsol": -2.06}, "principal_values_in_HSE06_MHz": [-15.7, -10.2, -9.96], "axis_of_b_in_HSE06": "0.38 0.24 0.89"}], "agreement_between_methods": {"about": "Each is against HSE06. The overlap is 1 − Σ|s − s′|/Σ(|s| + |s′|) over all atoms, and is 1 where their spins are the same. The counts and the mean are over the shells above that have a principal value of 5 MHz or more in HSE06, and the mean is of the changes' sizes, in the principal value whose axis lies nearest to that of HSE06's largest.", "DD-PBE0": {"overlap_of_the_atoms'_spins": 0.98, "shells_with_the_same_sign_of_a": "8 of 8", "same_strongest_shell": true, "mean_change_in_the_largest_principal_value_percent": 6}, "r²SCAN": {"overlap_of_the_atoms'_spins": 0.99, "shells_with_the_same_sign_of_a": "7 of 7", "same_strongest_shell": true, "mean_change_in_the_largest_principal_value_percent": 10}, "PBEsol": {"overlap_of_the_atoms'_spins": 0.96, "shells_with_the_same_sign_of_a": "8 of 8", "same_strongest_shell": true, "mean_change_in_the_largest_principal_value_percent": 12}}, "host_crystal": {"space_group": "P3_221", "primitive_cell_Å": ["4.9192 0.0000 0.0000", "-2.4596 4.2602 0.0000", "0.0000 0.0000 5.4160"], "supercell_matrix": [[-2, 1, 0], [-2, -3, 0], [2, 1, 2]], "nearest_image_Å": 13}, "run_times": ["a rough start in PBEsol or PBEsol+U, an HSE06 relaxation, and the couplings in HSE06 and then in the three other methods, in VASP (145 atoms): 5,628 s on 16 vCPUs (AMD EPYC)."]}